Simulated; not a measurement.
{"formula": "Ag2ZnSiS4", "space_group": "Pc", "property": "quasiparticle band gap", "method": {"name": "G₀W₀ from r²SCAN with the DFT code's correction for the incomplete basis, without phonons or spin–orbit coupling, but for the values that name the coupling", "program": "The DFT code, with the basis correction from", "known_error": "In our tests on 29 compounds of Ag, G₀W₀ from r²SCAN with the basis correction and the self-energy's diagonal alone missed 16 measured band gaps by 0.2 eV on average (by 7% in the median) and by 0.4 at worst, and was too wide in 4 and too narrow in 12. It lay from 0.27 eV below to 0.70 eV above the 13 measured optical gaps, which excitons can lower, and differed from them by 9% in the median. Spin–orbit coupling was included in those tests."}, "notes": ["For the gap with spin–orbit coupling, each band edge is moved as the coupling moves it in r²SCAN.", "Excitons absorb light below this gap: by some tens of meV in a covalent semiconductor, by up to several tenths of an eV in an oxide, and by 1 to 4 eV where molecular ions or separate groups, such as NO₂⁻ or VO₄³⁻, hold them.", "Coordinates of k are in the reciprocal axes of the conventional cell."], "structure": {"cell": {"a": 6.427, "b": 6.553, "c": 10.163, "beta": 128.8}, "sites": [["Ag", "2a", 0, 0.1536, 0], ["Ag", "2a", 0.234, 0.3205, 0.7475], ["Zn", "2a", 0.7418, 0.3142, 0.242], ["Si", "2a", 0.4979, 0.184, 0.4951], ["S", "2a", 0.1529, 0.1994, 0.4816], ["S", "2a", 0.4096, 0.3156, 0.2733], ["S", "2a", 0.6124, 0.1265, 0.0075], ["S", "2a", 0.8166, 0.3406, 0.7188]], "relaxed_in": "r²SCAN", "starting_structure": "a calculated one from the Materials Project"}, "values": {"band_gap_eV": 3.31, "gap_type": "indirect", "valence_top_at": "zone-boundary point k = (0, 0.5, 0)", "conduction_bottom_at": "Γ", "least_direct_gap_eV": 3.42, "least_direct_gap_at": "Γ", "numerical_error_eV": 0.25, "quasiparticle_weight_at_valence_top": 0.77, "quasiparticle_weight_at_conduction_bottom": 0.81, "gap_between_the_same_states_in_r²SCAN_eV": 2.25, "gap_between_the_same_states_with_bare_exchange_eV": 9.7, "band_gap_with_spin_orbit_eV": 3.3, "least_direct_gap_with_spin_orbit_eV": 3.4}, "measured": ["Measured: band gap 3.28 eV (monoclinic, direct).", "Measured: optical gap 3.28 eV."], "ground_state": {"method": "r²SCAN", "program": "dft", "energy_above_hull_meV_per_atom": 0, "band_gap_eV": 2.25, "magnetic_order": "none"}, "notes_on_the_results": {"notes": ["On 16 k-points, with the screening and the empty bands cut off at 100 eV, G₀W₀'s gap is an unconverged 2.94 eV between the final edge states. Extrapolating the mesh, from 8 and 16 points, changes that by +0.02 eV. The DFT code's own correction for the incomplete basis, taken from two further runs on that finer mesh, one without it and one with it and with the program's own choice of bands and screening cutoff, changes it by +0.34 eV. The numerical error is about ±0.25 eV, mostly from the basis. The basis's share of that error isn't measured for this crystal, but is taken as 40% of the correction, and at least 0.25 eV.", "The compact d levels of Ag and Zn converge very slowly with the basis in GW, so where they form a band edge, the gap rests on the DFT code's correction for that basis, and may be off by a few tenths of an eV. Its accuracy isn't established for Zn, where the error may be larger.", "Spin–orbit coupling changes r²SCAN's gap by under 0.02 eV.", "As is usual, this G₀W₀ takes only the self-energy's diagonal, and linearises the quasiparticle equation. The weights Z are from the runs without the basis correction.", "The DFT code gives the quasiparticle levels and their correction for the basis, and our own scripts extrapolate them in k-points and interpolate them onto a denser mesh of k-points."]}, "run_times": {"this_property": ["G₀W₀@r²SCAN quasiparticle energies with their ground state (16 atoms, 8 k-points, 835 bands, 100 eV screening cutoff): 59 s on 4 vCPUs (AMD EPYC).", "G₀W₀@r²SCAN quasiparticle energies with their ground state (16 atoms, 16 k-points, 835 bands, 100 eV screening cutoff): 50 s on 16 vCPUs (AMD EPYC).", "r²SCAN single point with band energies (16 atoms, 36 k-points, bands at 3 k-points): 33 s on 4 vCPUs (AMD EPYC).", "G₀W₀@r²SCAN quasiparticle energies without the basis correction, with their ground state (16 atoms, 16 k-points, 835 bands, 100 eV screening cutoff): 4.2 min on 4 vCPUs (Intel Xeon).", "G₀W₀@r²SCAN quasiparticle energies with the basis correction, with their ground state (16 atoms, 16 k-points, 502 bands, 101 eV screening cutoff): 3.4 min on 4 vCPUs (Intel Xeon).", "r²SCAN+SOC single point with band energies (16 atoms, 36 k-points, with a search for the band edges over many further k-points): 43 s on 16 vCPUs (AMD EPYC).", "Together these used 61 vCPU-minutes."]}}